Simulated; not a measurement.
{"formula": "Pt2Ta9S6", "space_group": "P-62m", "property": "relaxed structure and formation energy", "method": {"name": "r²SCAN", "program": "dft", "known_error": "On compounds other than oxides and halides in our tests, it missed measured formation enthalpies by 0.06 eV per atom and volumes by 1.6% on average. Its competing phases and elements may have used any of our builds. Put on one zero, their energies agreed within 0.13 meV per atom in nine of ten, but about one magnetic run in fifty ended in another state."}, "notes": ["A learned potential took the relaxation's first steps, and DFT finished it. No distortion of lower symmetry was looked for, except any that an order of spins or orbitals brings, so the crystal may be unstable against one.", "The values with spin–orbit coupling rest on a further run, with no atom moved. All the others leave it out.", "The hull is built from a list of measured and predicted phases of these elements, in the same method. Most of those were relaxed by a learned potential and then loosely by DFT, which in a few left the potential's cell as it was.", "In our tests the cohesive energies of 22 transition metals missed by 0.4 eV per atom on average, and a compound carries its elements' errors in proportion.", "The states at the Fermi level are averaged over about 0.1 eV.", "A label such as Ta1 counts that element's sites, in the structure's order.", "The formation energy is relative to fcc Pt, bcc Ta and orthorhombic S₈.", "Our list of phases has no other structure of this formula, so none was compared."], "values": {"formation_energy_eV_per_atom": -0.861, "energy_above_hull_meV_per_atom": 57, "cohesive_energy_eV_per_atom": 6.78, "band_gap_eV": 0.0, "states_at_fermi_level_per_eV_per_atom": 0.35, "unenhanced_sommerfeld_coefficient_mJ_per_K2_per_mol_of_atoms": 0.83, "density_g_per_cm3": 11.51, "volume_Å3_per_atom": 18.76, "magnetic_order": "none", "formation_energy_with_spin_orbit_eV_per_atom": -0.863, "band_gap_with_spin_orbit_eV": 0.0, "states_at_fermi_level_with_spin_orbit_per_eV_per_atom": 0.37, "dimensions_of_bonding": 3, "is_polar": false, "nearest_neighbours_Å": {"Ta–S": 2.36, "Pt–Ta": 2.62}, "neighbours": {"Pt": "9 Ta (6 at 2.62 and 3 at 3.02 Å)", "Ta1": "3 S (2 at 2.53 and 1 at 2.57 Å), 2 Pt at 3.02 Å and 10 Ta (4 at 3.11, 4 at 3.22 and 2 at 3.44 Å)", "Ta2": "3 S (1 at 2.36 and 2 at 2.50 Å), 2 Pt at 2.62 Å and 9 Ta at 3.11 to 3.44 Å", "S1": "5 Ta (4 at 2.50 and 1 at 2.57 Å)", "S2": "4 Ta (2 at 2.36 and 2 at 2.53 Å)"}, "shortest_distances_of_other_pairs_Å": {"Pt–Pt": 3.44}, "lowest_mixture_of_other_formulas": [{"formula": "Ta2S3", "space_group": "P6_322", "share_of_atoms": 0.588, "formation_energy_eV_per_atom": -1.215, "structure_is_by_analogy": true}, {"formula": "Ta3Pt", "space_group": "Pm-3n", "share_of_atoms": 0.353, "formation_energy_eV_per_atom": -0.46, "structure_is_by_analogy": true}, {"formula": "TaPt", "space_group": "P4/mmm", "share_of_atoms": 0.059, "formation_energy_eV_per_atom": -0.69, "structure_is_by_analogy": true}], "energy_above_that_mixture_meV_per_atom": 57}, "structure": {"cell": {"a": 10.351, "c": 3.437}, "sites": [["Pt", "2c", "1/3", "2/3", 0], ["Ta", "3f", 0.4576, 0, 0], ["Ta", "6k", 0.1908, 0.7415, 0.5], ["S", "3f", 0.706, 0, 0], ["S", "3g", 0.2787, 0, 0.5]], "relaxed_in": "r²SCAN", "before_relaxation": {"source": "a guess, made by putting other elements into another crystal's structure, and relaxing or resizing it with learned potentials", "space_group": "P-62m", "cell": {"a": 10.318, "c": 3.455}, "sites": [["Pt", "2c", "1/3", "2/3", 0], ["Ta", "3f", 0.4574, 0, 0], ["Ta", "6k", 0.1888, 0.7397, 0.5], ["S", "3f", 0.7047, 0, 0], ["S", "3g", 0.2782, 0, 0.5]]}}, "notes_on_the_results": {"notes": ["Through its 3 S, Ta1 shares corners with 10 Ta (Ta–S–Ta 76 to 86°). Through its 3 S, Ta2 shares an edge with 1 Ta, and corners with 9 Ta (Ta–S–Ta 76 to 159°). That count leaves out Pt.", "The relaxed crystal is itself among the listed phases, one built by analogy with a form of Ni₂Ta₉S₆.", "No lower state came from starting with parallel spins."]}, "run_times": {"relaxation_and_ground_state": ["The learned potential PET-MAD, first guess at the structure, which DFT may not use (17 atoms): 12 s on 4 vCPUs (AMD EPYC).", "r²SCAN single point, 5 runs (17 atoms): from 23 s (160 k-points, light settings) to 61 s (160 k-points, spin-polarised, light settings) on 4 vCPUs (Intel Xeon), summing to 3.7 min.", "r²SCAN relaxation, 2 runs (17 atoms): 21 s (176 k-points, 7 steps) and 33 s (350 k-points, 3 steps) on 16 vCPUs (Intel Xeon).", "r²SCAN single point with band energies (17 atoms, 192 k-points, bands at 104 k-points): 33 s on 16 vCPUs (Intel Xeon).", "r²SCAN single point with density of states (17 atoms, 81 k-points, 648-point k-mesh for the density of states): 18 s on 16 vCPUs (Intel Xeon).", "r²SCAN+SOC single point with density of states (17 atoms, 81 k-points, 648-point k-mesh for the density of states): 92 s on 16 vCPUs (Intel Xeon).", "Together these used 68 vCPU-minutes."]}}